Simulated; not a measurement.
{"step": "NCCN* → 2 CN*", "face": "Ru(10-15)", "about": "Part of a survey of atoms and small clusters of C, B, Si and P, some with N or O, which a precursor or co-reactant might leave in the thermal atomic layer deposition of Ru on itself. The slab was cut from the crystal at rev-vdW-DF2's lattice (a = 2.711, c = 4.276 Å), and is 7.2 Å thick, with its lowest 50% of atoms held. It has narrow (0001) terraces, between steps of both close-packed sorts. In rev-vdW-DF2's tests of this slab with Cl, CO and an adatom, a finer k-mesh than the energies' moved an energy of adsorption by up to 0.01 eV (0.6%), a wider cell (where the site was the same) by 0.01 eV (0.6%), and more held layers by 0.13 eV (7.0%), where the percentages are of those energies' mean size.", "method": "Plane-wave PAW DFT in our DFT code. rev-vdW-DF2 made the structures and vibrations, from starts that learned potentials proposed, and r²SCAN+rVV10, optB88-vdW and RPBE are single points on those structures. optB88-vdW is close kin to rev-vdW-DF2, so their agreement shows little, and RPBE has no dispersion, so it binds large fragments too weakly. A star marks what is adsorbed. Each fragment is alone in its cell on a clean face, where a film that grows is crowded and rough. Energies are electronic, with no zero-point energy unless they say so. The slab is Ru80, with its lowest 40 atoms held, in a cell of 1.35 nm² by 22.5 Å, with a dipole correction. Its k-mesh is 2×2 shifted for structures and 3×3 for energies, which are extrapolated from a Gaussian smearing of 0.2 eV. Each energy had a search for lower electronic states. rev-vdW-DF2's also tested for a magnet, and the other methods have spin only where it found one. Wavenumbers are with the slab held still, so by the reduced mass the stretch of a bond to one of its atoms is too low, by up to about half where that atom is much the lighter. Reactants and products are each at their lowest found, and apart, from runs that aren't among those timed here. Atoms count as bonded within 1.22 times the sum of their covalent radii plus 0.1 Å, and hollows of different stacking aren't told apart.", "search": "The learned potential PET-MAD began 18 scans and 40 guesses with the bonds half made, and refined the lowest, which it also tried at 24 other places. Another learned potential climbed from 32 copies of the lowest tops. DFT tried 2 of the lowest paths, and a lower one may exist. Moves between sites and conformers are taken to be faster than the step. One calculator jumped between all these structures, which is the likely cause of any warning on its trajectory's energy.", "known_errors": ["Against 15 barriers of small molecules on Ru, Rh, Ir and NiAl, derived from measurements (three are those of functionals that match molecular beams, one of them RPBE), the mean absolute error was 0.41 eV (46% of the mean size) in rev-vdW-DF2, 0.50 (55%) in r²SCAN+rVV10, 0.35 (39%) in optB88-vdW and 0.16 (18%) in RPBE. On average rev-vdW-DF2 put the 7 from the gas 0.56 eV (77%) too low, the 5 splittings on the surface 0.29 eV (31%) too low and the 3 recombinations 0.28 eV (22%) too high. In rev-vdW-DF2, 29 differences between them of over 0.2 eV (0.87 on average) were 58% off, and 86% had the right sign. So rev-vdW-DF2 missed our pass mark (0.2 eV and 25%, with differences under 50% off and 85% right in sign). RPBE met it. Trends between faces are barely tested. No measured case had a halogen, a precursor or a large ligand, or was on Mo or a silicide.", "No measured case had B, Si, P, a bare cluster or a C–C scission, and the error in an energy of formation grows with each atom.", "A random 162 steps were searched again on PET-MAD alone, about three times as hard and from another seed. In rev-vdW-DF2 its top was over 0.1 eV lower (about 14% of a typical barrier) in 24, and that much higher in 11. Only 10 of the lower ones were converged saddles that lead to the products, and those were at most 0.5 eV lower.", "As a test of the program alone, VASP made r²SCAN+rVV10 single points on the same structures for 1099 steps of smaller fragments without spin. Its barriers differed from our DFT code's by a mean 0.004 eV (0.6% of their mean size), and by at most 0.03."], "outcome": "The top is a saddle that was converged on DFT's forces, with a negative curvature along its mode. DFT relaxations from its two sides gave the structures before and after it. Those could stop at 0.05 eV/Å, so either may be a shelf and no true minimum.", "top_above_the_reactants_eV": {"rev-vdW-DF2": 0.21, "r²SCAN+rVV10": 0.27, "optB88-vdW": 0.2, "RPBE": 0.13, "range": "0.14 eV, 69% of their mean size (0.07 eV without RPBE)"}, "reaction_energy_eV": {"rev-vdW-DF2": -1.91, "r²SCAN+rVV10": -2.01, "optB88-vdW": -1.9, "RPBE": -2.02, "range": "0.12 eV, 6% of their mean size (0.11 eV without RPBE)", "signs": "agree"}, "rates": {"about": "By transition-state theory, at kT/h over the highest in free energy of the top and the two sides, with no tunnelling, diffusion or count of equivalent paths. Where two fragments meet, a constant is per site, and is to be multiplied by both coverages. The adsorbate's atoms vibrate harmonically on a rigid slab, with imaginary modes and those under 50 cm⁻¹ raised to that, which understates the entropy of what is loosely bound.", "°C": [200, 300, 400], "forward": {"rev-vdW-DF2_zero_point_change_to_the_top_eV": -0.07, "rev-vdW-DF2_prefactor_over_the_top_at_300_°C_per_s": "1.7e+13", "log10_rate_constant_per_s": {"rev-vdW-DF2": [11.7, 12.0, 12.3], "r²SCAN+rVV10": [11.1, 11.5, 11.8], "optB88-vdW": [11.8, 12.1, 12.4], "RPBE": [12.5, 12.7, 12.9], "range": [1.4, 1.2, 1.1], "range_without_RPBE": [0.7, 0.6, 0.6]}}, "backward": {"rev-vdW-DF2_zero_point_change_to_the_top_eV": -0.02, "rev-vdW-DF2_prefactor_over_the_top_at_300_°C_per_s": "6.7e+12", "log10_rate_constant_per_s": {"rev-vdW-DF2": [-9.5, -5.6, -2.8], "r²SCAN+rVV10": [-11.3, -7.1, -4.1], "optB88-vdW": [-9.4, -5.5, -2.7], "RPBE": [-9.9, -5.9, -3.1], "range": [1.9, 1.6, 1.4], "range_without_RPBE": [1.9, 1.6, 1.4]}}}, "in_rev-vdW-DF2": {"apart": {"NCCN*": "N to 3 Ru; C to 2 Ru; C to 3 Ru; N to 2 Ru", "CN*": "C to 3 Ru; N to 2 Ru"}, "along_the_path": {"before": {"eV_against_the_top_on_the_structures_mesh": -0.12, "parting_C2–C3_Å": 1.53, "bonded": "N to 2 Ru (×2); C to 2 Ru (×2)"}, "top": {"eV_against_the_top_on_the_structures_mesh": 0.0, "parting_C2–C3_Å": 1.78, "bonded": "N to 2 Ru (×2); C to 2 Ru (×2)"}, "after": {"eV_against_the_top_on_the_structures_mesh": -1.69, "parting_C2–C3_Å": 2.95, "bonded": "N to 2 Ru (×2); C to 3 Ru (×2)"}}, "at_the_top": {"bonds_to_the_slab_Å": {"N1–Ru(s)": [2.04, 2.08], "C2–Ru(s)": [2.12, 2.12], "C3–Ru(s)": [2.12, 2.12], "N4–Ru(s)": [2.04, 2.08]}, "own_bonds_Å": {"N1–C2": 1.33, "C2–C3": 1.78, "C3–N4": 1.33}, "bader_charge_e": -1.66, "bader_charges_e": {"N1": -1.05, "C2": 0.22, "C3": 0.22, "N4": -1.05}, "work_function_eV": {"clean": 4.87, "with_it": 5.04}, "d_band_centre_of_the_bonded_atoms_when_clean_eV": -1.43, "largest_move_of_a_slab_atom_Å": 0.13, "wavenumbers_cm-1": "495i 234 279 290 373 380 434 482 495 616 1094 1139", "structure_Å": "N1 0.00 0.00 0.66; C2 -1.24 0.34 0.32; C3 -1.43 2.11 0.32; N4 -0.29 2.71 0.65; Ru(s) 1.23 1.50 -0.08; Ru(s) 1.49 -1.18 -0.09; Ru(s) -0.99 1.26 -1.57; Ru(s) -3.01 -0.33 -0.64; Ru(s) -3.30 2.38 -0.64; Ru(s) 0.91 4.17 -0.09"}}, "run_times": ["a search for a fragment's poses with the learned potential PET-MAD (84 atoms): 942 s on 16 vCPUs (Intel Xeon).", "a search for a step's saddles with the learned potential PET-MAD (84 atoms): 623 s on 16 vCPUs (AMD EPYC).", "rev-vdW-DF2 search for a saddle and its ends in our DFT code, with the learned potential PET-MAD choosing the steps (84 atoms): 485 s on 16 vCPUs (AMD EPYC).", "rev-vdW-DF2 relaxation of a slab in our DFT code (80 atoms): 45 s on 16 vCPUs (AMD EPYC).", "rev-vdW-DF2 single point on a slab in our DFT code, with a search for lower electronic states, 3 runs (80 to 84 atoms): 29 to 407 s each on 16 vCPUs (AMD EPYC).", "r²SCAN+rVV10 single point on a slab in our DFT code, with a search for lower electronic states, 2 runs (80 to 84 atoms): 156 to 549 s each on 16 vCPUs (AMD EPYC, Intel Xeon).", "optB88-vdW single point on a slab in our DFT code, with a search for lower electronic states, 2 runs (80 to 84 atoms): 51 to 54 s each on 16 vCPUs (AMD EPYC).", "RPBE single point on a slab in our DFT code, with a search for lower electronic states, 2 runs (80 to 84 atoms): 37 to 61 s each on 16 vCPUs (AMD EPYC).", "searches for saddles and their ends with a learned potential, and not DFT (84 atoms): 14 s on one shared H100.", "rev-vdW-DF2 force constants of an adsorbate by finite differences in our DFT code (84 atoms): 430 s on 16 vCPUs (AMD EPYC)."]}